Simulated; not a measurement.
{"formula": "ZrIrSi", "space_group": "P-62m", "property": "plasma frequency and Fermi velocity", "method": {"name": "r²SCAN", "program": "The DFT code and BoltzTraP2 26.3.1", "known_error": "In our tests on 28 metals, its plasma frequencies missed the measured ones by 13% in the median and were mostly too high, most of all in the magnets Fe and FeSn, at 1.7 and 2.6 times the measured."}, "notes": ["BoltzTraP2 interpolated the bands from 126 irreducible k-points. The sums over the Fermi surface are at 300 K, without spin–orbit coupling. The plasma frequency is Drude's, unscreened. All electrons are taken to have one mean free path λ, which isn't calculated. Correlations that make electrons heavier are left out."], "caution": "The crystal's structure or ground state is in some doubt; see the notes after the results.", "structure": {"cell": {"a": 6.461, "c": 3.973}, "sites": [["Zr", "3f", 0.4256, 0, 0], ["Ir", "3g", 0.7529, 0, 0.5], ["Si", "1a", 0, 0, 0], ["Si", "2d", "1/3", "2/3", 0.5]], "relaxed_in": "r²SCAN", "starting_structure": "a calculated one from the Alexandria database"}, "values": {"plasma_frequency_eV": 2.58, "rms_fermi_velocity_1e5_m_per_s": 2.95, "resistivity_times_mean_free_path_1e-16_ohm_m2": 23.7, "lowest_plasma_frequency_eV": 2.14, "highest_plasma_frequency_eV": 3.29, "resistivity_times_mean_free_path_along_best_axis_1e-16_ohm_m2": 16.3, "resistivity_times_mean_free_path_along_worst_axis_1e-16_ohm_m2": 30.6}, "ground_state": {"method": "r²SCAN", "program": "dft", "energy_above_hull_meV_per_atom": 36, "magnetic_order": "none"}, "notes_on_the_results": {"notes": ["The plasma frequency is 2.14 eV in the ab plane and 3.29 along c, with a root mean square of 2.58. On their own k-mesh, these sums have 0.47 states per eV and atom at the Fermi level.", "The resistivity times λ is 30.6 × 10⁻¹⁶ Ω m² in the ab plane and 16.3 along c, with a harmonic mean of 23.7.", "The remaining notes are on the crystal's structure and ground state.", "The crystal lies 36 meV per atom above another structure of this formula, one from the Materials Project in space group Pnma."]}, "run_times": {"this_property": ["r²SCAN single point with band energies, 2 runs (9 atoms, 360 k-points): 22 s (bands at 56 k-points) and 30 s (bands at 126 k-points) on 4 vCPUs (Intel Xeon).", "r²SCAN single point with band energies (9 atoms, 360 k-points, bands at 320 k-points): 16 s on 16 vCPUs (AMD EPYC).", "BoltzTraP2, band interpolation and Boltzmann transport, 2 runs (9 atoms, 5 bands): 3 s (56 irreducible k-points) and 4 s (126 irreducible k-points) on 4 vCPUs (AMD EPYC).", "Together these used 8.2 vCPU-minutes."]}}